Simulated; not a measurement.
{"formula": "BaPt2Sn2", "space_group": "C2/m", "property": "relaxed structure and formation energy", "method": {"name": "r²SCAN", "program": "our DFT code", "known_error": "On alloys and other crystals with few anions or none in our tests, it missed measured formation enthalpies by 0.05 eV per atom and volumes by 1.5% on average. Its competing phases and elements may have used any of our builds. Put on one zero, their energies agreed within 0.13 meV per atom in nine of ten, but about one magnetic run in fifty ended in another state."}, "notes": ["A learned potential took the relaxation's first steps, and DFT finished it. No distortion of lower symmetry was looked for, except any that an order of spins or orbitals brings, so the crystal may be unstable against one.", "The values with spin–orbit coupling rest on a further run, with no atom moved. All the others leave it out. In our tests on six compounds, our DFT code and VASP differed by 0.01 eV per atom on average in the coupling's effect on the formation energy.", "The hull is built from a list of measured and predicted phases of these elements, in the same method. Most of those were relaxed by a learned potential and then loosely by DFT, which in a few left the potential's cell as it was.", "In our tests the cohesive energies of 22 transition metals missed by 0.4 eV per atom on average, and a compound carries its elements' errors in proportion.", "The states at the Fermi level are averaged over about 0.1 eV.", "The formation energy is relative to bcc Ba, fcc Pt and grey Sn.", "r²SCAN puts grey tin, the reference for Sn, about 0.1 eV per atom too far below white tin, the metal (against the real difference in Mehl et al., arXiv:2010.07168). So a metal's formation energy can be about 0.1 eV too high for each Sn atom, as our fit to measured intermetallics also finds, with a wide scatter. That changes its energy above the hull only where elemental Sn is a competing phase."], "caution": "Some of these results are doubtful; see the notes after them.", "values": {"formation_energy_eV_per_atom": -0.819, "energy_above_hull_meV_per_atom": 50, "cohesive_energy_eV_per_atom": 4.8, "band_gap_eV": 0.0, "states_at_fermi_level_per_eV_per_atom": 0.35, "unenhanced_sommerfeld_coefficient_mJ_per_K2_per_mol_of_atoms": 0.82, "density_g_per_cm3": 9.93, "volume_Å3_per_atom": 25.59, "magnetic_order": "none", "formation_energy_with_spin_orbit_eV_per_atom": -0.788, "band_gap_with_spin_orbit_eV": 0.0, "states_at_fermi_level_with_spin_orbit_per_eV_per_atom": 0.35, "dimensions_of_bonding": 3, "is_polar": false, "nearest_neighbours_Å": {"Pt–Sn": 2.68, "Ba–Pt": 3.39}, "neighbours": {"Ba": "8 Pt (4 at 3.39 and 4 at 3.94 Å) and 10 Sn at 3.60 to 3.90 Å", "Pt": "4 Sn (2 at 2.68 and 2 at 2.71 Å), 1 Pt at 2.81 Å and 4 Ba (2 at 3.39 and 2 at 3.94 Å) [2 more Pt at 3.40 Å]", "Sn": "4 Pt (2 at 2.68 and 2 at 2.71 Å), 2 Sn at 3.34 and 3.37 Å and 5 Ba at 3.60 to 3.90 Å"}, "lowest_mixture_of_other_formulas": [{"formula": "BaPtSn", "space_group": "P2_13", "share_of_atoms": 0.6, "formation_energy_eV_per_atom": -0.963, "structure_is_by_analogy": true}, {"formula": "PtSn", "space_group": "P6_3/mmc", "share_of_atoms": 0.4, "formation_energy_eV_per_atom": -0.607, "structure_is_from": "the Materials Project"}], "energy_above_that_mixture_meV_per_atom": 1}, "structure": {"cell": {"a": 6.648, "b": 7.047, "c": 6.168, "beta": 117.67}, "sites": [["Ba", "2a", 0, 0, 0], ["Pt", "4h", 0, 0.1991, 0.5], ["Sn", "4i", 0.3881, 0, 0.6953]], "relaxed_in": "r²SCAN", "before_relaxation": {"source": "a calculated one from the Alexandria database", "space_group": "C2/m", "cell": {"a": 6.725, "b": 7.102, "c": 6.192, "beta": 118.37}, "sites": [["Ba", "2a", 0, 0, 0], ["Pt", "4h", 0, 0.2002, 0.5], ["Sn", "4i", 0.3896, 0, 0.6981]]}}, "notes_on_the_results": {"notes": ["The crystal lies 50 meV per atom above another structure of this formula, one from OQMD in space group P2_1/m. That structure has a formation energy of −0.869 eV per atom and 24.2 Å³ per atom, and is listed with 10 atoms in its primitive cell. On its own mesh of k-points, that structure's gap is zero in r²SCAN.", "No lower state came from starting with parallel spins."]}, "run_times": {"relaxation_and_ground_state": ["The learned potential PET-MAD, first guess at the structure, which DFT may not use (5 atoms): 8 s on 4 vCPUs (AMD EPYC).", "Our DFT code, r²SCAN single point, 5 runs (5 atoms): from 13 s (75 k-points, spin-polarised) to 41 s (720 k-points) on 4 vCPUs (Intel Xeon), summing to 1.9 min.", "Our DFT code, r²SCAN relaxation (5 atoms, 288 k-points, 5 steps): 10 s on 16 vCPUs (Intel Xeon).", "Our DFT code, r²SCAN single point with band energies (5 atoms, 360 k-points, bands at 468 k-points): 27 s on 16 vCPUs (Intel Xeon).", "Our DFT code, r²SCAN single point with density of states (5 atoms, 180 k-points, 1,440-point k-mesh for the density of states): 6 s on 16 vCPUs (Intel Xeon).", "Our DFT code, r²SCAN+SOC single point with density of states (5 atoms, 180 k-points, 1,440-point k-mesh for the density of states): 22 s on 16 vCPUs (Intel Xeon).", "Together these used 26 vCPU-minutes."]}}